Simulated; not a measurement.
{"material": "A free film of tetragonal (P4₂/nmc) ZrO2 with (101) faces, 5 layers of cations thick, at +3% biaxial strain, bare", "series": ["A free film of tetragonal (P4₂/nmc) ZrO2 with (101) faces, 5 layers of cations thick, bare. What changes is the strain.", "A free film of a compound in the phase tetragonal (P4₂/nmc) with (101) faces, 5 layers of cations thick, at +3% biaxial strain, bare. What changes is the compound.", "A free film of ZrO2 with faces that come from the fluorite cube's {111}, 5 layers of cations thick, at +3% biaxial strain, bare. What changes is the phase and its face."], "method": "Plane-wave PAW DFT in VASP 6.6.1, with static nuclei and a 600 eV cutoff, on a neutral periodic film of Zr20O40 with 14 Å of vacuum and a dipole correction. It was cut from the crystal's r²SCAN+rVV10 structure (indexed on a cell of 3.595, 3.595 and 5.204 Å at 90.0°, 90.0° and 90.0°), with a face of 7.405 × 7.493 Å at 60.4°. Energies are on a 1×2 k-mesh that is shifted off Γ. Levels are on a 2×2 one with Γ, which can miss a band's edge, and so are HSE06's energies, as differences from r²SCAN+rVV10's. One-shot HSE06 is HSE06's energy and levels on r²SCAN+rVV10's orbitals, without self-consistency. There is no vibrational energy, substrate or electrode. The learned potential PET-MAD, with an electrostatic term of ours, relaxed 263 arrangements of a face on 1 cut between the layers of cations, with the inside held, and then 40 whole films. It also relaxed 7 starts made from the forms that like films take at another thickness or strain, in a smaller cell or in a like compound. This film comes from such a start. With steps from PET-MAD, r²SCAN+rVV10 relaxed 4 structures, and this is the lowest that keeps the phase. The others ended -0.10, +0.14 and +0.14 eV from it. One that only DFT keeps may have little or no barrier against leaving its phase. No larger cell was searched, and no other phase unless this film or a like one fell into it. Every atom was free, with no symmetry. The other functionals' values are single points on that structure and on its crystal's. By our own marks, a film keeps its phase if at most a twentieth of its middle layers' bonds break, as few are new, and as vectors they lie within 0.3 Å of the crystal's on average, and keep 40% of the differences between their lengths. A bond that moves by over 1.2 Å counts as broken.", "known_errors": ["r²SCAN+rVV10's bare surface energies, as means over Wulff shapes, against 17 measured on oxides, nearly all by calorimetry on powders: 28% off on average (our mark is 25%), and 7 are too large in size; the changes between them are 79% off (mark 50%), and 37 of 49 go the right way. This missed our marks. The measurements disagree too: monoclinic ZrO2 has 3.45 J/m² by its heat of solution (Radha et al., 2009), and 1.93 by that of adsorbing water (Drazin and Castro, 2015).", "r²SCAN+rVV10's shifts of the outer atoms, against 18 from diffraction on TiO2, Al2O3, MgO and ZnO: 64% off on average (our mark is 40%), and 12 are too large in size; 16 of 18 have the right sign. This missed our marks.", "The crystals' ionisation energies in HSE06, one-shot or self-consistent, against 9 from photoemission on oxides and GaN: 7% off on average (our mark is 10%), and 3 are too large in size; the changes between them are 71% off (mark 50%), and 24 of 27 go the right way. This missed our marks.", "A search with twice the effort, from another seed, found a lower form, by over 0.02 J/m², in 0 of 40 bare films that keep their phase. The largest gain was 0.00 J/m², or 0% of their mean surface energy.", "The records give the forms so found, but a film with no such start may have missed as much.", "In PBEsol, Quantum ESPRESSO's energies for each area differ from VASP's by 1.1% on average, in 82 of our bare films.", "On average over the 319 of our bare ZrO2 films that had both, one-shot HSE06 differs from self-consistent HSE06 by 0.2% in the energy for each area, +0.05 eV (+0.6%) in the ionisation energy and +0.12 eV (+2.4%) in the gap."], "doubts": ["Some of these results are doubtful; see the notes after them."], "thickness_at_the_crystal's_density_nm": 1.43, "r²SCAN+rVV10_phase": "Of the 64 bonds that its middle has as cut, it has broken 0, and it has made 0 new. As vectors they lie 0.17 Å from the crystal's, and have 101% of the differences between their lengths. The coordination there is 6.3. So it keeps its phase. It is only metastable, as another film that was found lies 0.10 eV a cell (5 meV per cation) lower in r²SCAN+rVV10, at the same lattice. Of the 64 bonds that that one's middle has as cut, it has broken 6, and it has made 0 new. As vectors they lie 0.33 Å from the crystal's, and have 107% of the differences between their lengths. The coordination there is 6.3. So it has left its phase, as it was cut. Of the compound's crystals that we calculated, each turned and strained to fit, the nearest to its middle is polar orthorhombic (Pca2₁), with the atoms a root-mean-square 0.21 Å off, and the next is tetragonal (P4₂/nmc), at 0.25 Å. That is no close fit.", "energies": {"about": "The film's energy over that of its crystal under the same strain, for the area of its two faces, so it's their mean.", "surface_energy_J_per_m2": {"r²SCAN+rVV10": 1.566, "r²SCAN": 1.34, "PBEsol": 1.268, "LDA": 1.49, "one-shot HSE06": 1.234, "spread_as_percent_of_the_main_value": 21}, "the_compound's_usual_phase": "monoclinic (P2₁/c)", "the_film's_energy_over_that_phase's_crystal_meV_per_cation": {"r²SCAN+rVV10": 572.4, "r²SCAN": 513.9, "PBEsol": 505.7, "LDA": 576.9, "one-shot HSE06": 508.2}, "its_own_crystal's_part_of_that_meV_per_cation": {"r²SCAN+rVV10": 101.0, "r²SCAN": 110.5, "PBEsol": 124.1, "LDA": 128.2, "one-shot HSE06": 136.6}}, "r²SCAN+rVV10_stress": {"about": "The film's stress beyond its crystal's, as the mean of its two faces. It's positive where a face would shrink, and x is along the cell's first axis.", "surface_stress_N_per_m": {"xx": 2.35, "yy": 2.02, "xy": -1.87}, "the_crystal's_own_GPa": {"xx": 8.3, "yy": 3.92, "xy": 0.01}}, "levels_eV": {"the_top's_vacuum_over_the_bottom's": {"r²SCAN+rVV10": 0.0, "r²SCAN": 0.0, "PBEsol": 0.0, "LDA": 0.0}, "about_the_edges": "Against the vacuum beside each face. The film's own edges are its last filled and first empty levels, wherever in the film they lie. The crystal's edges are those of the bulk, placed by the mean potential at the middle layers' cations, so they leave out surface states and confinement.", "the_film's_own_edges": {"r²SCAN+rVV10": {"top": {"ionisation_energy": 6.91, "electron_affinity": 2.71}, "bottom": {"ionisation_energy": 6.92, "electron_affinity": 2.71}, "gap": 4.21}, "one-shot HSE06": {"top": {"ionisation_energy": 7.65, "electron_affinity": 2.23}, "bottom": {"ionisation_energy": 7.65, "electron_affinity": 2.24}, "gap": 5.41}}, "the_crystal's_edges": {"r²SCAN+rVV10": {"top": {"ionisation_energy": 7.33, "electron_affinity": 2.8}, "bottom": {"ionisation_energy": 7.34, "electron_affinity": 2.81}, "gap": 4.53}, "one-shot HSE06": {"top": {"ionisation_energy": 8.04, "electron_affinity": 2.32}, "bottom": {"ionisation_energy": 8.04, "electron_affinity": 2.32}, "gap": 5.72}}}, "r²SCAN+rVV10_structure": {"about": "Coordinations are Hoppe's effective ones, with their weighted bond lengths. An anion's charge is Bader's, with its hydrogens'. A face's anions are those down to 1.2 Å under its outer layer of cations.", "space_group_within_0.05_A": "P-1", "its_cut_leaves_two_like_faces": true, "the_crystal": {"coordination": 6.2, "bond_A": 2.149, "bader_charge_e": 2.68, "anions": ["8 O on 4 cations at 2.25 Å, -1.34 e"]}, "layers_of_cations_from_the_top": {"coordination": [5.3, 6.4, 6.3, 6.4, 5.4], "bond_A": [2.123, 2.144, 2.147, 2.144, 2.124], "bader_charge_e": [2.64, 2.68, 2.68, 2.68, 2.64]}, "spacings_between_them_A": [2.836, 2.866, 2.866, 2.837], "their_changes_from_the_crystal's_percent": [-1.0, 0.0, 0.0, -1.0], "each_face's_anions_and_any_foreign_ones_inside": {"top": ["2 O on 2 cations at 2.03 Å, -1.28 e", "5 O on 3 cations at 2.17 Å, -1.34 e", "1 O on 4 cations at 2.23 Å, -1.36 e"], "bottom": ["2 O on 2 cations at 2.03 Å, -1.28 e", "4 O on 3 cations at 2.18 Å, -1.35 e", "2 O on 4 cations at 2.24 Å, -1.33 e"]}, "cell_A": [[7.405, 0.0, 0.0], [3.703, 6.514, 0.0], [0.0, 0.0, 27.4]], "fractional_positions": {"O": "0.9944 0.6654 0.7452; 0.4871 0.0148 0.7387; 0.4508 0.6114 0.7345; 0.9629 0.0844 0.7285; 0.5864 0.2699 0.6882; 0.0837 0.3318 0.6882; 0.6895 0.6993 0.6778; 0.1501 0.7499 0.6711; 0.3157 0.9790 0.6428; 0.7769 0.9453 0.6332; 0.7983 0.3637 0.6279; 0.2936 0.4030 0.6232; 0.4249 0.6491 0.5840; 0.9312 0.6049 0.5833; 0.0048 0.0385 0.5746; 0.4791 0.0577 0.5717; 0.6186 0.2945 0.5340; 0.1091 0.2754 0.5317; 0.6435 0.7187 0.5194; 0.1456 0.6923 0.5193; 0.7749 0.9640 0.4807; 0.2781 0.9363 0.4806; 0.8133 0.3792 0.4685; 0.3030 0.3616 0.4662; 0.4440 0.5968 0.4283; 0.9157 0.6174 0.4256; 0.9903 0.0500 0.4169; 0.4956 0.0079 0.4160; 0.6284 0.2520 0.3767; 0.1222 0.2928 0.3721; 0.1455 0.7091 0.3671; 0.6060 0.6776 0.3574; 0.7737 0.9047 0.3289; 0.2300 0.9570 0.3225; 0.3353 0.3850 0.3118; 0.8366 0.3255 0.3117; 0.9594 0.5708 0.2713; 0.4713 0.0429 0.2658; 0.4340 0.6412 0.2616; 0.9273 0.9907 0.2548", "Zr": "0.2917 0.9197 0.7134; 0.7791 0.9173 0.7109; 0.2543 0.4811 0.7050; 0.7690 0.4032 0.7033; 0.1162 0.2517 0.6091; 0.6084 0.2385 0.6070; 0.6137 0.7679 0.6045; 0.1075 0.7448 0.5980; 0.4658 0.5818 0.5039; 0.9614 0.5611 0.5004; 0.9600 0.0938 0.4997; 0.4553 0.0737 0.4962; 0.8139 0.9105 0.4021; 0.3077 0.8873 0.3956; 0.3139 0.4157 0.3931; 0.8047 0.4042 0.3911; 0.1524 0.2522 0.2968; 0.6676 0.1740 0.2951; 0.1418 0.7385 0.2893; 0.6312 0.7342 0.2866"}}, "notes_on_the_results": {"doubts": ["No barrier towards the lower film was calculated, so this one may only rest on a shoulder on the way there."]}, "run_times": ["a crystal's r²SCAN+rVV10 relaxation in VASP, with steps from PET-MAD, 10 runs (12 to 24 atoms): 274 to 1,537 s each on 16 vCPUs (AMD EPYC, Intel Xeon).", "a crystal's r²SCAN+rVV10 relaxation in VASP, with steps from PET-MAD, 3 runs (12 atoms): 330 to 869 s each on 8 vCPUs (AMD EPYC, Intel Xeon).", "a search of the faces with the learned potential PET-MAD, 2 runs (60 atoms): 216 to 573 s each on 16 vCPUs (AMD EPYC, Intel Xeon).", "a film's r²SCAN+rVV10 relaxation in VASP, with steps from PET-MAD, 4 runs (60 atoms): 1,040 to 2,094 s each on 16 vCPUs (AMD EPYC, Intel Xeon).", "relaxations with the learned potential PET-MAD, 2 runs (60 atoms): 86 to 105 s each on 8 vCPUs (AMD EPYC, Intel Xeon).", "a film's single points in VASP, in r²SCAN+rVV10, r²SCAN, PBEsol and the LDA, with Bader's charges by critic2 (60 atoms): 1,003 s on 16 vCPUs (AMD EPYC).", "a film's one-shot HSE06 single point in VASP, after one in r²SCAN+rVV10 (60 atoms): 1,270 s on 16 vCPUs (Intel Xeon).", "a crystal's single points in VASP, in r²SCAN+rVV10, r²SCAN, PBEsol and the LDA, with Bader's charges by critic2, 2 runs (12 atoms): 223 to 263 s each on 8 vCPUs (AMD EPYC).", "a crystal's one-shot HSE06 single point in VASP, after one in r²SCAN+rVV10, 4 runs (12 atoms): 183 to 360 s each on 8 vCPUs (AMD EPYC).", "a crystal's single points in VASP, in r²SCAN+rVV10, r²SCAN, PBEsol and the LDA, with Bader's charges by critic2, 2 runs (12 atoms): 155 to 179 s each on 16 vCPUs (AMD EPYC)."]}